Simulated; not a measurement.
{"formula": "PtGa", "space_group": "P2_13", "property": "orbital make-up of the electronic states", "method": {"name": "r²SCAN, with Löwdin's projections of the states", "program": "our DFT code", "known_error": "In our tests on 61 crystals, our DFT code and VASP agreed within 0.05 eV on a centre and 1 point on a share nine times in ten, but another choice of orbitals often changes a share by 10 to 60% of itself, and typically moves a centre by 0.1 eV, or by 0.3 for an early metal's d and 0.7 for a metal's p."}, "notes": ["Our DFT code projects the states on free atoms' orbitals, made orthogonal by Löwdin's method, and our own script averages over energy, so counts and shares are approximate.", "A shell's centre is the mean energy of the middle 80% of its filled states, over all its element's atoms, and its marks are the means around their 10% and 90% points. Its count includes its share of the bonds, so a formally empty shell has one too.", "Energies are from the Fermi level, and states are counted down to −12 eV, or −17 for Ga 4s and Ga 4p. A shell may have gaps between its marks, so its centre is a mean and needn't be a level. Weight in a distant band can pull a mark far out, and the centre too.", "Densities of states are of both spins, and are converged to about 5%, except beside narrow peaks and in dips. Those at the Fermi level are averaged over about 0.1 eV, so beside a steep edge they take in its tail.", "The rest of the states lies in shells that aren't named, such as most elements' outer s, or in no orbital, as between the atoms. Most metals' empty p shells aren't projected on, so their neighbours' counts and shares take in part of that weight.", "These states are calculated without spin–orbit coupling, which would split Pt 5d.", "The remaining notes are on the crystal's structure and ground state.", "A real form can lie above another if it is made at high pressure or temperature. DFT can also misrank two forms, as r²SCAN puts rutile above anatase, and hcp Co above bcc."], "structure": {"cell": {"a": 4.919}, "sites": [["Pt", "4a", 0.3511, 0.3511, 0.3511], ["Ga", "4a", 0.657, 0.657, 0.657]], "relaxed_in": "r²SCAN", "starting_structure": "a calculated one from the Materials Project"}, "values": {"filled_shells": {"Pt 5d": {"electrons_per_atom": 9.0, "centre_eV": -3.74, "lower_mark_eV": -6.1, "upper_mark_eV": -1.7}, "Ga 4s": {"electrons_per_atom": 1.1, "centre_eV": -7.47, "lower_mark_eV": -10.5, "upper_mark_eV": -1.9}, "Ga 4p": {"electrons_per_atom": 2.2, "centre_eV": -4.7, "lower_mark_eV": -9.1, "upper_mark_eV": -0.8}}, "states_at_the_fermi_level_per_eV_per_atom": 0.21, "mean_states_per_eV_per_atom_in_ranges_from_the_fermi_level": {"−1.5 to 0 eV": 0.4, "−0.3 to 0 eV": 0.34, "0 to 0.3 eV": 0.12, "0 to 1.5 eV": 0.19}, "shares_at_the_fermi_level_percent": {"Pt 5d": 41, "Ga 4p": 39, "Ga 4s": 10, "the rest": 9}, "states_at_the_fermi_level_per_eV_per_atom_of_its_element": {"Pt 5d": 0.18, "Ga 4s": 0.043, "Ga 4p": 0.17}}, "ground_state": {"method": "r²SCAN", "program": "our DFT code", "energy_above_hull_meV_per_atom": 32, "magnetic_order": "none"}, "notes_on_the_results": {"notes": ["Within 1.5 eV of the Fermi level the density of states, per eV and atom and averaged over about 0.1 eV, is highest (0.52) at the lower end of that range. Within 1.5 eV of the Fermi level it is lowest (0.086) at +0.30 eV.", "The remaining notes are on the crystal's structure and ground state.", "The crystal lies 32 meV per atom above another structure of this formula, one from Alexandria in space group P6_3/mmc."]}, "run_times": {"this_property": ["Our DFT code, r²SCAN single point with density of states (8 atoms, 7×7×7 k-mesh, 14×14×14 k-mesh for the density of states): 37 s on 4 vCPUs (AMD EPYC)."]}}